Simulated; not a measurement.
{"formula": "In3GaO6", "space_group": "Cmc2_1", "property": "Seebeck coefficient against doping and temperature", "of": {"carriers": "electrons"}, "method": {"name": "Boltzmann equation at a constant relaxation time, on HSE06's bands with spin–orbit coupling, as our own script fitted them to its levels and r²SCAN's", "program": "The DFT code and BoltzTraP2 26.3.1", "known_error": "In our only tests with gaps over 1 eV in r²SCAN, on three oxides and TiCoSb, whose gaps reach 2.2 eV, it fell short of all 14 measured coefficients, typically by a third."}, "notes": ["BoltzTraP2 interpolated the bands from 146 k-points that symmetry leaves distinct, and misses further points near the edges by about 1 meV.", "Each mass is that of one parabolic band with as many electrons and the same conductivity or Seebeck coefficient.", "The values without an axis are for grains of all orientations side by side.", "While one sign of carrier conducts, the coefficient depends on how the relaxation time changes with energy, and not on its length. The second set of values has scattering in proportion to the density of states, which in doped crystals missed measurements by more, nearly always falling short, and sometimes had the wrong sign.", "The highest power factor is sought among the dopings of 10¹⁷ to 10²¹ per cm³ that give the coefficient the carriers' own sign, and leave the Fermi level within 0.5 eV of the gap.", "Doping only moves the Fermi level in the static crystal's bands, which is crude at 10²¹ per cm³. Phonon drag and polarons are left out, and whether the crystal can be so doped or so heated isn't calculated.", "The remaining notes are on the crystal's structure and ground state.", "The gap of an oxide of Zn, Cd, In or tetravalent Sn in r²SCAN is often half the real one."], "caution": "Some of these results are doubtful; see the notes after them.", "values": {"net_doping_per_cm3": [1e+18, 1e+19, 1e+20, 1e+21], "seebeck_coefficient_microvolt_per_K": {"300 K": [-297, -123, -32, null], "600 K": [-386, -198, -62, null], "900 K": [-440, -247, -91, null]}, "seebeck_coefficient_with_scattering_by_density_of_states_microvolt_per_K": {"300 K": [-249, -88, -16, null], "600 K": [-337, -153, -34, null], "900 K": [-388, -198, -54, null]}, "seebeck_coefficient_by_axis_microvolt_per_K": {"a": {"300 K": [-297, -123, -32, null], "600 K": [-386, -198, -62, null], "900 K": [-440, -247, -91, null]}, "b": {"300 K": [-297, -123, -31, null], "600 K": [-386, -197, -62, null], "900 K": [-440, -247, -91, null]}, "c": {"300 K": [-297, -123, -32, null], "600 K": [-386, -198, -63, null], "900 K": [-440, -247, -91, null]}}, "conductivity_over_relaxation_time_1e18_per_ohm_m_s": {"300 K": [0.13, 1.3, 11, null], "600 K": [0.12, 1.2, 11, null], "900 K": [0.12, 1.2, 11, null]}, "conductivity_over_relaxation_time_by_axis_1e18_per_ohm_m_s": {"a": {"300 K": [0.13, 1.3, 11, null], "600 K": [0.13, 1.2, 11, null], "900 K": [0.12, 1.2, 11, null]}, "b": {"300 K": [0.12, 1.2, 11, null], "600 K": [0.12, 1.2, 10, null], "900 K": [0.11, 1.1, 10, null]}, "c": {"300 K": [0.13, 1.3, 11, null], "600 K": [0.13, 1.2, 11, null], "900 K": [0.12, 1.2, 11, null]}}, "fermi_level_above_the_conduction_band_bottom_eV": {"300 K": [-0.02, 0.07, 0.34, null], "600 K": [-0.1, 0.04, 0.33, null], "900 K": [-0.2, -0.01, 0.32, null]}, "conductivity_mass_in_electron_masses": {"300 K": [0.22, 0.22, 0.25, null], "600 K": [0.23, 0.23, 0.26, null], "900 K": [0.24, 0.24, 0.26, null]}, "seebeck_mass_in_electron_masses": {"300 K": [0.21, 0.22, 0.23, null], "600 K": [0.22, 0.22, 0.23, null], "900 K": [0.22, 0.22, 0.23, null]}, "highest_power_factor_over_relaxation_time_1e10_W_per_m_K2_s": {"300 K": 1.9, "600 K": 5.3, "900 K": 9.5}, "doping_at_that_power_factor_per_cm3": {"300 K": 9e+18, "600 K": 2e+19, "900 K": 5e+19}, "seebeck_coefficient_at_that_power_factor_microvolt_per_K": {"300 K": -130, "600 K": -135, "900 K": -134}, "gap_of_these_bands_eV": 2.24}, "structure": {"cell": {"a": 8.538, "b": 10.866, "c": 5.226}, "sites": [["In", "4a", 0, 0.1008, 0], ["In", "8b", 0.1937, 0.3929, 0.0565], ["Ga", "4a", 0, 0.3061, 0.5945], ["O", "4a", 0, 0.2938, 0.2469], ["O", "4a", 0, 0.4512, 0.7831], ["O", "8b", 0.1588, 0.2278, 0.7785], ["O", "8b", 0.1634, 0.0256, 0.2713]], "relaxed_in": "r²SCAN", "starting_structure": "a calculated one from the Alexandria database"}, "ground_state": {"method": "r²SCAN", "program": "dft", "energy_above_hull_meV_per_atom": 83, "magnetic_order": "none"}, "notes_on_the_results": {"notes": ["The bands are r²SCAN's, corrected by a fit to HSE06's own levels at 38 k-points. Near the edges the fit misses a point that is left out of it by about 4 meV, on average.", "The bands have a gap of 2.24 eV, against a gap of 1.32 eV in r²SCAN with spin–orbit coupling.", "Within 0.3 eV of their bottom, the conduction bands have minima at Γ (one valley).", "A null Seebeck coefficient at one doping is where the Fermi level would lie over 0.5 eV beyond the gap, which wasn't calculated.", "The remaining notes are on the crystal's structure and ground state.", "Another structure of this formula, one from Alexandria in space group R-3, lies 64 meV per atom below the crystal."]}, "run_times": {"this_property": ["r²SCAN+SOC single point with band energies, 5 runs (20 atoms, 48 k-points): from 18 s (bands at 8 k-points) to 50 s (bands at 53 k-points) on 16 vCPUs (AMD EPYC), summing to 2.9 min.", "Gaussian-process model of a hybrid's correction to the bands, 3 runs: 2 s each on 4 vCPUs (AMD EPYC), summing to 6 s.", "HSE06+SOC single point with band energies, 3 runs (20 atoms, 16 k-points, light settings): from 3.6 min (bands at 9 k-points) to 4.5 min (bands at 12 k-points) on 16 vCPUs (AMD EPYC), summing to 12 min.", "BoltzTraP2, band interpolation and Boltzmann transport (20 atoms, 22 bands, 146 irreducible k-points): 6 s on 4 vCPUs (AMD EPYC).", "BoltzTraP2, band interpolation and search for valleys (20 atoms, 22 bands, 146 irreducible k-points): 3 s on 4 vCPUs (AMD EPYC).", "Together these used 4.0 vCPU-hours."]}}